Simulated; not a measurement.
{"formula": "La2CuSi3", "space_group": "Imm2", "property": "orbital make-up of the electronic states", "method": {"name": "r²SCAN, with Löwdin's projections of the states", "program": "our DFT code", "known_error": "In our tests on 61 crystals, our DFT code and VASP agreed within 0.05 eV on a centre and 1 point on a share nine times in ten, but another choice of orbitals often changes a share by 10 to 60% of itself, and typically moves a centre by 0.1 eV, or by 0.3 for an early metal's d and 0.7 for a metal's p."}, "notes": ["Our DFT code projects the states on free atoms' orbitals, made orthogonal by Löwdin's method, and our own script averages over energy, so counts and shares are approximate.", "A shell's centre is the mean energy of the middle 80% of its filled states, over all its element's atoms, and its marks are the means around their 10% and 90% points. Its count includes its share of the bonds, so a formally empty shell has one too.", "Energies are from the Fermi level, and states are counted down to −12 eV, or −17 for La 5d and Si 3p. A shell may have gaps between its marks, so its centre is a mean and needn't be a level. Weight in a distant band can pull a mark far out, and the centre too.", "Densities of states are of both spins, and are converged to about 5%, except beside narrow peaks and in dips. Those at the Fermi level are averaged over about 0.1 eV, so beside a steep edge they take in its tail.", "The rest of the states lies in shells that aren't named, such as most elements' outer s, or in no orbital, as between the atoms. Most metals' empty p shells aren't projected on, so their neighbours' counts and shares take in part of that weight.", "The d shell of La is wide enough to take in part of the neighbours' states, so its weight in the filled states and at the Fermi level can be too high.", "The f shell of La is empty in the free atom, so its count is mixed in from other states, and its weight in the filled states and at the Fermi level depends much on the projection."], "caution": "The crystal's structure or ground state is in some doubt; see the notes after the results.", "structure": {"cell": {"a": 4.214, "b": 4.295, "c": 14.147}, "sites": [["La", "2a", 0, 0, 0], ["La", "2b", 0, 0.5, 0.2538], ["Cu", "2a", 0, 0, 0.5878], ["Si", "2a", 0, 0, 0.4217], ["Si", "2b", 0, 0.5, 0.6663], ["Si", "2b", 0, 0.5, 0.8342]], "relaxed_in": "r²SCAN", "starting_structure": "a guess, made by putting other elements into another crystal's structure, and relaxing or resizing it with learned potentials"}, "values": {"filled_shells": {"La 5d": {"electrons_per_atom": 2.3, "centre_eV": -2.37, "lower_mark_eV": -7.6, "upper_mark_eV": -0.3}, "La 4f": {"electrons_per_atom": 0.2, "centre_eV": -1.87, "lower_mark_eV": -5.5, "upper_mark_eV": -0.3}, "Cu 3d": {"electrons_per_atom": 9.7, "centre_eV": -3.44, "lower_mark_eV": -4.1, "upper_mark_eV": -2.5}, "Si 3p": {"electrons_per_atom": 2.9, "centre_eV": -3.03, "lower_mark_eV": -7.1, "upper_mark_eV": -0.9}}, "states_at_the_fermi_level_per_eV_per_atom": 0.46, "mean_states_per_eV_per_atom_in_ranges_from_the_fermi_level": {"−1.5 to 0 eV": 0.55, "−0.3 to 0 eV": 0.47, "0 to 0.3 eV": 0.43, "0 to 1.5 eV": 0.43}, "shares_at_the_fermi_level_percent": {"La 5d": 55, "Si 3p": 21, "La 4f": 5, "Cu 3d": 3, "the rest": 16}, "states_at_the_fermi_level_per_eV_per_atom_of_its_element": {"La 5d": 0.76, "La 4f": 0.069, "Cu 3d": 0.082, "Si 3p": 0.2}}, "ground_state": {"method": "r²SCAN", "program": "our DFT code", "energy_above_hull_meV_per_atom": 49, "magnetic_order": "ferromagnetic", "kind_of_order_is_decided_in_this_method": false}, "notes_on_the_results": {"notes": ["Within 1.5 eV of the Fermi level the density of states, per eV and atom and averaged over about 0.1 eV, is highest (0.83) at −1.25 eV. Within 1.5 eV of the Fermi level it is lowest (0.24) at +0.45 eV.", "The remaining notes are on the crystal's structure and ground state.", "The crystal lies 49 meV per atom above another structure of this formula, one from Alexandria in space group Fmmm.", "The magnetic order is undecided, since the lowest states are too close to rank with confidence. DFT often gives a metal weak moments that the real one lacks, so this one's may not be real."]}, "run_times": {"this_property": ["Our DFT code, r²SCAN single point with density of states (6 atoms, 9×9×9 k-mesh, 16×16×16 k-mesh for the density of states, spin-polarised): 2.6 min on 16 vCPUs (Intel Xeon)."]}}